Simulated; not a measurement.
{"formula": "YRh2Zn3", "space_group": "Cmcm", "property": "relaxed structure and formation energy", "method": {"name": "r²SCAN", "program": "dft", "known_error": "On alloys and other crystals with few anions or none in our tests, it missed measured formation enthalpies by 0.05 eV per atom and volumes by 1.5% on average. Its competing phases and elements may have used any of our builds. Put on one zero, their energies agreed within 0.13 meV per atom in nine of ten, but about one magnetic run in fifty ended in another state."}, "notes": ["A learned potential took the relaxation's first steps, and DFT finished it. No distortion of lower symmetry was looked for, except any that an order of spins or orbitals brings, so the crystal may be unstable against one.", "The hull is built from a list of measured and predicted phases of these elements, in the same method. Most of those were relaxed by a learned potential and then loosely by DFT, which in a few left the potential's cell as it was.", "In our tests the cohesive energies of 22 transition metals missed by 0.4 eV per atom on average, and a compound carries its elements' errors in proportion.", "The states at the Fermi level are averaged over about 0.1 eV.", "A label such as Zn1 counts that element's sites, in the structure's order.", "The formation energy is relative to hcp Y (ferromagnetic in r²SCAN, unlike the real metal; the moments lower that metal by about 40 meV per Y atom), fcc Rh and hcp Zn."], "caution": "Some of these results are doubtful; see the notes after them.", "structure": {"cell": {"a": 8.763, "b": 8.091, "c": 5.721}, "sites": [["Y", "4c", 0, 0.1408, 0.25], ["Rh", "8e", 0.2627, 0, 0], ["Zn", "4c", 0, 0.5135, 0.25], ["Zn", "8g", 0.1739, 0.7647, 0.25]], "relaxed_in": "r²SCAN", "before_relaxation": {"source": "a calculated one from the Alexandria database", "space_group": "Cmcm", "cell": {"a": 8.832, "b": 8.225, "c": 5.761}, "sites": [["Y", "4c", 0, 0.1373, 0.25], ["Rh", "8e", 0.2603, 0, 0], ["Zn", "4c", 0, 0.5078, 0.25], ["Zn", "8g", 0.1726, 0.7633, 0.25]]}}, "values": {"formation_energy_eV_per_atom": -0.547, "energy_above_hull_meV_per_atom": 45, "cohesive_energy_eV_per_atom": 3.78, "band_gap_eV": 0.0, "states_at_fermi_level_per_eV_per_atom": 0.44, "unenhanced_sommerfeld_coefficient_mJ_per_K2_per_mol_of_atoms": 1.03, "density_g_per_cm3": 8.04, "volume_Å3_per_atom": 16.9, "magnetic_order": "none", "dimensions_of_bonding": 3, "is_polar": false, "nearest_neighbours_Å": {"Rh–Zn": 2.51, "Y–Rh": 2.94}, "neighbours": {"Y": "4 Rh at 2.94 Å, 9 Zn at 3.02 to 3.40 Å and 2 Y at 3.66 Å", "Rh": "6 Zn (2 at 2.51, 2 at 2.53 and 2 at 2.63 Å), 2 Rh at 2.86 Å and 2 Y at 2.94 Å", "Zn1": "4 Rh at 2.53 Å, 4 Zn (2 at 2.54 and 2 at 2.87 Å) and 1 Y at 3.02 Å", "Zn2": "4 Rh (2 at 2.51 and 2 at 2.63 Å), 4 Zn (1 at 2.54, 1 at 3.05 and 2 at 3.17 Å) and 4 Y (1 at 3.03, 2 at 3.33 and 1 at 3.40 Å)"}, "lowest_mixture_of_other_formulas": [{"formula": "RhZn2", "space_group": "Cmcm", "share_of_atoms": 0.5, "formation_energy_eV_per_atom": -0.428, "structure_is_from": "Alexandria"}, {"formula": "YRhZn", "space_group": "Pnma", "share_of_atoms": 0.5, "formation_energy_eV_per_atom": -0.753, "structure_is_from": "the Materials Project"}], "energy_above_that_mixture_meV_per_atom": 43}, "notes_on_the_results": {"notes": ["The crystal lies 45 meV per atom above another structure of this formula, one from OQMD in space group P6/mmm. That structure has a formation energy of −0.592 eV per atom and 16.5 Å³ per atom, and is listed with 6 atoms in its primitive cell. On its own mesh of k-points, that structure's gap is zero in r²SCAN.", "No lower state came from starting with parallel spins."]}, "run_times": {"relaxation_and_ground_state": ["The learned potential PET-MAD, first guess at the structure, which DFT may not use (12 atoms): 13 s on 4 vCPUs (AMD EPYC).", "r²SCAN single point, 5 runs (12 atoms): from 15 s (48 k-points, spin-polarised) to 43 s (432 k-points) on 4 vCPUs (Intel Xeon), summing to 2.1 min.", "r²SCAN relaxation (12 atoms, 200 k-points, 5 steps): 8 s on 16 vCPUs (AMD EPYC).", "r²SCAN single point with band energies (12 atoms, 240 k-points, bands at 185 k-points): 10 s on 16 vCPUs (AMD EPYC).", "Together these used 14 vCPU-minutes."]}}